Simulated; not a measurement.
{"subject": "2H-MoSe₂ with V on 3.12% of the Mo sites (5.0×10²⁰ cm⁻³)", "series": ["Dopants on 3.12% of the Mo sites of 2H-MoSe₂ (5.0×10²⁰ cm⁻³)", "V on Mo in 2H-MoSe₂"], "host": {"name": "2H-MoSe₂", "space_group": "P6_3/mmc", "conventional_vectors_ang": {"a": [3.305, 0.0, 0.0], "b": [-1.653, 2.863, 0.0], "c": [0.0, 0.0, 13.093]}, "about": "Its lattice was relaxed beforehand in our DFT code, with r²SCAN+rVV10. It's the bulk layered crystal, and not a monolayer. Where the cell has several layers, only one holds a dopant.", "conduction_edge_at": "0.54 of the way from Γ to K", "valence_edge_at": "Γ"}, "cell": {"about": "One neutral dopant in a periodic cell with the undoped lattice, so the dopants form an ordered array, all of them substitutional, with no pairs, clusters or compensating defects. It doesn't show whether so much can be dissolved, or how much of it would be active in a real sample. In particular, one neutral dopant can't form a negative DX centre by taking another's electron.", "formula": "Mo31Se64V", "nearest_dopants_apart_ang": 13.1, "vectors_ang": [[0.0, 0.0, -13.093], [6.611, -11.45, 0.0], [-13.221, 0.0, 0.0]]}, "structure": {"method": "r²SCAN+rVV10 in VASP 6.6.1 (our patched build), on a k-mesh of 3×3×3, through Γ, with our own optimiser. PBEsol first relaxed 6 starts with no symmetry in a cell of 72 atoms: the dopant on its site, with its neighbours moved out or in, with a bond broken in either of two ways, and shaken. r²SCAN+rVV10 then relaxed the lowest few there, each with the symmetry that it nearly had, and the best once more with no symmetry and a bond stretched. The lowest, and up to three others that might be lower at this concentration, were then relaxed in this cell. A form with less symmetry is taken only if it's lower by about 0.03 eV. In r²SCAN+rVV10, a dopant whose valence differs from the replaced atom's began with a moment, and unless one is given lost it, or was lower without it. A hybrid's own relaxation, which wasn't run, might trap a carrier that this leaves free.", "site": "Mo site, beside 6 Se", "point_group": "-6m2", "keeps_the_site's_symmetry": true, "dopant's_move_ang": 0.0, "bonds_ang": ["Se 2.478", "Se 2.478", "Se 2.478", "Se 2.478", "Se 2.478", "Se 2.478"], "the_replaced_atom's_bonds_ang": ["Se 2.530", "Se 2.530", "Se 2.530", "Se 2.530", "Se 2.530", "Se 2.530"], "atoms_near_the_dopant_ang": ["V 0.000 0.000 0.000", "Se 1.621 -0.936 1.624", "Se 1.621 -0.936 -1.624", "Se -1.621 -0.936 1.624", "Se -1.621 -0.936 -1.624", "Se 0.000 1.872 1.624", "Se 0.000 1.872 -1.624", "Mo -3.316 0.001 0.000", "Mo 3.316 0.001 0.000", "Mo 1.658 -2.872 0.000", "Mo -1.657 -2.872 0.000", "Mo -1.658 2.871 0.000", "Mo 1.658 2.871 0.000", "Se 0.000 -3.814 1.658", "Se 0.000 -3.814 -1.658", "Se -3.303 1.907 1.658", "Se -3.303 1.907 -1.658", "Se 3.303 1.907 1.658", "Se 3.303 1.907 -1.658"]}, "lattice_strain": {"method": "r²SCAN+rVV10 in VASP 6.6.1 (our patched build): the doped cell's stress, less the undoped cell's and corrected for the plane waves' cutoff and the forces left on its atoms, over the host's stiffness. This is the strain that would free the cell, to first order, averaged over the dopant's orientations. It includes the free carriers' own effect. The bands below are at the undoped lattice, and the gap's further change is the undoped host's under this strain, in r²SCAN+rVV10.", "known_error": "Against measured lattices, for 17 dopants in Si, Ge, diamond, GaAs, GaSb and two oxides, the median error in the strain over the dopants' density was 0.25 Å³, or 9%, with every sign right, which passed our check. In those oxides, Nb's in SrTiO₃ was 1% too large, and Sn's in In₂O₃ 37% too small. It has no layered host. ", "mean_linear_strain_percent": -0.128, "by_axis_percent": {"across c": 0.123, "along c": -0.631}, "linear_strain_over_the_dopants'_density_ang3": -2.54, "gap's_further_change_eV": -0.034}, "bands": {"method": "Each method is a self-consistent run in VASP 6.6.1 (our patched build) on the structure above, with a Gaussian smearing of 0.08 eV and no spin–orbit coupling. Our own script unfolds its orbitals by projecting them on the host's Bloch states. A doped cell's band edge is where most of the weight of the host's edge state has gone, so the dopant's own states may lie in the gap beyond it. Where the dopant splits degenerate states, an edge or valley is the mean of those that fold onto one k-point of the cell. Changes are from the same cell with no dopant, and an edge's own shift is against the mean potential at the cores of the host's atoms beyond the dopant's neighbours. A share on an atom is that of the weight within all the atoms' spheres. Carriers count as free where over half of their orbital (or 35%, if that gives a whole number of them) lies on the host's few states nearest the edge, or nearly all on its nearest dozen, and the edge itself holds some. Two filled orbitals that share one such state evenly count as one. The plane waves reach 330 eV, with the PAW files Mo_sv, Se_GW and V_sv. The undoped host's Fermi surface for that many carriers comes from fine k-meshes of its primitive cell, in the same method, at 0 K, and gives the rigid bands' values. The unfolded band's shift and slope at 2 pairs of k-points then give the values with the dopant, and those with the same carriers in a uniform background in its place. Those points lie away from the array's Bragg planes, on HSE06's surface for the nearest of 0.5, 1, 2 or 3 carriers in the cell. An ordered array also slows an orbital just by mixing in the host's states that it folds nearby, as a random alloy wouldn't. So the slope is divided by that which the same mixture of up to 14 of the nearest would have in the rigid bands. The Fermi level and the edges keep the array's repulsion between those states, except among nearly level ones, whose mean is taken. The optical mass is ne²/ε₀ωp², with ωp unscreened, so a measured plasma edge lies lower by about √ε∞. It has no enhancement by phonons. None of these functionals has the carriers' dynamical screening, which narrows a real doped crystal's gap, and only the hybrid has part of their exchange.", "known_error": "The masses missed our check against measured plasma energies: for 10 pairs of host and dopant, HSE06's median error was 32%, and the meta-GGAs' 19 to 34%. In HSE06, Mo in In₂O₃ got no mass, and counts as a miss. P in Ge was within 1%, Sn in In₂O₃ about 10% too light, C in GaAs 45% too heavy, and Nb in SrTiO₃ 65% too light. Two labs' masses for Al in ZnO themselves differ by a factor of 1.8. The rise of the absorption edge, or of the Fermi level over the valence edge, missed our check: for 10 donors in oxides and GaN, HSE06's was always above the measured one, by a median of 0.24 eV, or 82%, and the meta-GGAs' by 0.23 to 0.29 eV. It had the right order in 39 of the 41 pairs of one lab's samples that differ by over 0.05 eV. The gap's narrowing by carriers missed our check: for Si in β-Ga₂O₃ and Zn in GaAs, HSE06 gave only about 12% of that inferred from measurements, and the meta-GGAs about 5%. In our tests on F in ZnO and Al in Si, a cutoff of 620 eV with finer grids moved the meta-GGAs' change of gap, Fermi level and mass by at most 1%. For Al in 54 atoms of Si, a finer k-mesh moved HSE06's by 3%, 1% and under 1%. The array's shape matters. For 147 dopants in two shapes of cell, scaled to one concentration, r²SCAN's change of gap differed by a median of 0.012 eV (28% of it), and for one in ten by over 0.04 eV, or more than its own size. Between two shapes of cell, for 120 donors and acceptors in r²SCAN, the dopant's effect on the Fermi level differed by a median of 0.006 eV (2% of its depth), and for one in ten by over 0.04 eV (9%). Its effect on the mass differed by under 4% of the mass for nine in ten. ", "r²SCAN, a meta-GGA": {"k_mesh": "4×4×4, shifted off Γ", "spin": "It was run without spin.", "outcome": "Each dopant gives 1 free hole to the host's valence band, or 5.0×10²⁰ cm⁻³.", "undoped_gap_eV": 0.998, "gap_change_eV": -0.033, "conduction_edge": {"shift_eV": 0.029, "weight_kept_percent": 99, "on_the_dopant_percent": 1.8}, "valence_edge": {"shift_eV": 0.063, "weight_kept_percent": 96, "on_the_dopant_percent": 5.6}, "next_valleys": [{"band": "conduction", "at": "0.25 of the way from K to H", "from_the_edge_when_undoped_eV": 0.179, "change_eV": -0.017}, {"band": "valence", "at": "K", "from_the_edge_when_undoped_eV": 0.323, "change_eV": -0.059}], "free_holes": {"with_the_dopant": {"fermi_level_below_the_valence_edge_eV": 0.202, "fermi_level_below_the_conduction_edge_eV": 1.167, "optical_mass_in_electron_masses": 1.01, "unscreened_plasma_energy_eV": 0.83}, "undoped_in_a_uniform_background": {"gap_change_eV": 0.007, "fermi_level_below_the_valence_edge_eV": 0.239, "optical_mass_in_electron_masses": 0.961, "unscreened_plasma_energy_eV": 0.851}, "undoped_with_rigid_bands": {"fermi_level_below_the_valence_edge_eV": 0.24, "optical_mass_in_electron_masses": 0.957, "optical_mass_by_axis": {"across c": 0.868}, "unscreened_plasma_energy_eV": 0.853, "states_at_the_fermi_level_per_eV_cm3": 3.3e+21}, "rigid_bands'_change_with_spin_orbit_coupling": {"fermi_level's_depth_eV": 0.002, "optical_mass_percent": 0}}, "band_at_the_fermi_surface": {"slope_over_the_undoped_band's": 0.95, "at_each_pair_of_k_points": [0.95, 0.95], "with_only_the_seven_nearest_put_down_to_the_array": 0.91, "with_the_array's_own_slowing": 0.73, "weight_kept_percent": 74, "on_the_dopant_percent": 11.0, "mostly_in_its_shell": "d", "on_the_replaced_atom_when_undoped_percent": 2.2}}, "TASK, a meta-GGA made for band gaps": {"k_mesh": "4×4×4, shifted off Γ", "spin": "It was run without spin.", "outcome": "Each dopant gives 1 free hole to the host's valence band, or 5.0×10²⁰ cm⁻³.", "undoped_gap_eV": 1.223, "gap_change_eV": -0.046, "conduction_edge": {"shift_eV": 0.027, "weight_kept_percent": 99, "on_the_dopant_percent": 1.7}, "valence_edge": {"shift_eV": 0.073, "weight_kept_percent": 95, "on_the_dopant_percent": 6.1}, "next_valleys": [{"band": "conduction", "at": "0.25 of the way from K to H", "from_the_edge_when_undoped_eV": 0.033, "change_eV": -0.012}, {"band": "valence", "at": "K", "from_the_edge_when_undoped_eV": 0.33, "change_eV": -0.061}], "free_holes": {"with_the_dopant": {"fermi_level_below_the_valence_edge_eV": 0.208, "fermi_level_below_the_conduction_edge_eV": 1.384, "optical_mass_in_electron_masses": 0.962, "unscreened_plasma_energy_eV": 0.85}, "undoped_in_a_uniform_background": {"gap_change_eV": 0.005, "fermi_level_below_the_valence_edge_eV": 0.253, "optical_mass_in_electron_masses": 0.913, "unscreened_plasma_energy_eV": 0.873}, "undoped_with_rigid_bands": {"fermi_level_below_the_valence_edge_eV": 0.254, "optical_mass_in_electron_masses": 0.91, "optical_mass_by_axis": {"across c": 0.832, "along c": 1.12}, "unscreened_plasma_energy_eV": 0.874, "states_at_the_fermi_level_per_eV_cm3": 3.1e+21}}, "band_at_the_fermi_surface": {"slope_over_the_undoped_band's": 0.95, "at_each_pair_of_k_points": [0.95, 0.95], "with_only_the_seven_nearest_put_down_to_the_array": 0.89, "with_the_array's_own_slowing": 0.68, "weight_kept_percent": 69, "on_the_dopant_percent": 12.0, "mostly_in_its_shell": "d", "on_the_replaced_atom_when_undoped_percent": 2.2}, "notes": ["The mass with the dopant is rough, and may change much with the cell, since the band keeps only 69% of its weight at the sampled k-points."]}, "LAK, a meta-GGA made for gaps and bonding": {"k_mesh": "4×4×4, shifted off Γ", "spin": "It was run without spin.", "outcome": "Each dopant gives 1 free hole to the host's valence band, or 5.0×10²⁰ cm⁻³.", "undoped_gap_eV": 1.063, "gap_change_eV": -0.04, "conduction_edge": {"shift_eV": 0.03, "weight_kept_percent": 99, "on_the_dopant_percent": 1.8}, "valence_edge": {"shift_eV": 0.07, "weight_kept_percent": 95, "on_the_dopant_percent": 5.6}, "next_valleys": [{"band": "conduction", "at": "0.25 of the way from K to H", "from_the_edge_when_undoped_eV": 0.172, "change_eV": -0.015}, {"band": "valence", "at": "K", "from_the_edge_when_undoped_eV": 0.315, "change_eV": -0.053}], "free_holes": {"with_the_dopant": {"fermi_level_below_the_valence_edge_eV": 0.204, "fermi_level_below_the_conduction_edge_eV": 1.227, "optical_mass_in_electron_masses": 1.0, "unscreened_plasma_energy_eV": 0.833}, "undoped_in_a_uniform_background": {"gap_change_eV": 0.002, "fermi_level_below_the_valence_edge_eV": 0.243, "optical_mass_in_electron_masses": 0.949, "unscreened_plasma_energy_eV": 0.856}, "undoped_with_rigid_bands": {"fermi_level_below_the_valence_edge_eV": 0.244, "optical_mass_in_electron_masses": 0.948, "optical_mass_by_axis": {"across c": 0.871, "along c": 1.15}, "unscreened_plasma_energy_eV": 0.857, "states_at_the_fermi_level_per_eV_cm3": 3.2e+21}}, "band_at_the_fermi_surface": {"slope_over_the_undoped_band's": 0.95, "at_each_pair_of_k_points": [0.95, 0.95], "with_only_the_seven_nearest_put_down_to_the_array": 0.9, "with_the_array's_own_slowing": 0.71, "weight_kept_percent": 73, "on_the_dopant_percent": 11.0, "mostly_in_its_shell": "d", "on_the_replaced_atom_when_undoped_percent": 2.2}}, "no_result": {"HSE06": "It wasn't run in this cell."}}, "run_times": ["PBEsol relaxation of a doped cell in VASP, 6 runs (72 atoms): 770 to 1,603 s each on 16 vCPUs (AMD EPYC, Intel Xeon).", "r²SCAN+rVV10 relaxation of a doped cell in VASP, 3 runs (72 to 96 atoms): 907 to 5,341 s each on 32 vCPUs (AMD EPYC, Intel Xeon).", "r²SCAN bands of the doped cell in VASP (96 atoms): 1,713 s on 32 vCPUs (Intel Xeon).", "r²SCAN+rVV10 stress of the doped cell in VASP (96 atoms): 2,632 s on 32 vCPUs (Intel Xeon).", "r²SCAN+rVV10 stress of the undoped cell in VASP (96 atoms): 1,075 s on 32 vCPUs (Intel Xeon).", "r²SCAN bands of the undoped cell in VASP (96 atoms): 1,536 s on 32 vCPUs (Intel Xeon).", "r²SCAN bands of the undoped cell with carriers in a uniform background in VASP (96 atoms): 1,561 s on 32 vCPUs (AMD EPYC).", "TASK bands of the doped cell in VASP (96 atoms): 1,190 s on 32 vCPUs (AMD EPYC).", "TASK bands of the undoped cell in VASP (96 atoms): 1,560 s on 32 vCPUs (AMD EPYC).", "TASK bands of the undoped cell with carriers in a uniform background in VASP (96 atoms): 1,196 s on 32 vCPUs (AMD EPYC).", "LAK bands of the doped cell in VASP (96 atoms): 2,548 s on 32 vCPUs (AMD EPYC).", "LAK bands of the undoped cell in VASP (96 atoms): 1,553 s on 32 vCPUs (AMD EPYC).", "LAK bands of the undoped cell with carriers in a uniform background in VASP (96 atoms): 1,400 s on 32 vCPUs (Intel Xeon)."]}